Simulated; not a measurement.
{"material": "amorphous Sb₂₅Si₂₀Te₅₅", "family": "chalcogenide glasses", "design": {"Ge": 0, "As": 0, "Sb": 25, "Si": 20, "Ga": 0, "chalcogens": {"Te": 100}}, "nominal_atomic_percent": {"Sb": 25, "Si": 20, "Te": 55.0}, "method": "One small cell of this glass, which a learned potential quenched from the melt. r²SCAN-D3 in the DFT code relaxed the atoms without spin, in a cell whose volume the potential had set, and HSE06 was run on the result. A gap lies between a cell's highest filled and lowest empty levels at Γ. The gap without tail states leaves about four orbitals per hundred atoms out of each band. The formation energy is from the elements' crystals, with no correction. The quench is many orders of magnitude faster than any real melt's, and the glass has no hydrogen or pores, so a deposited film may be denser or lighter. This composition may crystallise or unmix when it is really melted. In tests r²SCAN-D3 lowered the potential's resting cells by 20 to 75 meV/atom, so the potential's structures are approximate. No glass with Sb and without Ge was compared with measurements. In such selenides this potential has given Sb four Se at 2.72 Å, where measured Ge–Ga–Sb–Se glasses have three at 2.58 Å, so this network may be its artefact.", "check_against_measurements": "None of these values has been checked against measurements.", "atoms_in_the_cell": {"Sb": 20, "Si": 16, "Te": 44}, "shows_crystalline_order": false, "formation_energy_ev_per_atom": 0.016, "r2scan_gap_ev": 0.97, "r2scan_gap_without_tail_states_ev": 1.272, "hse06_gap_ev": 1.278, "hse06_gap_without_tail_states_ev": 1.597, "relaxation": {"converged": true, "steps": 16, "energy_change_ev": -2.125, "largest_force_left_ev_per_angstrom": 0.049}, "structure_from_the_learned_potential": {"cubic_cell_side_angstrom": 14.103, "positions_angstrom": {"Sb": [[6.772, 8.174, 5.368], [11.925, 0.314, 10.881], [3.229, 8.971, 2.362], [11.634, 11.96, 9.364], [8.449, 0.682, 10.005], [11.081, 1.053, 4.161], [8.484, 12.058, 4.363], [1.845, 5.807, 7.294], [8.082, 0.706, 6.92], [7.812, 5.119, 2.453], [9.162, 6.572, 8.144], [3.456, 8.233, 13.646], [10.389, 2.562, 0.402], [1.926, 1.245, 0.897], [6.734, 12.061, 12.929], [8.786, 7.74, 3.23], [4.058, 1.901, 6.109], [1.355, 4.968, 12.819], [13.446, 11.676, 3.389], [0.259, 13.171, 11.954]], "Si": [[12.803, 3.761, 6.695], [11.762, 6.605, 7.644], [4.623, 7.781, 9.277], [7.559, 3.206, 7.552], [5.252, 3.525, 7.771], [0.542, 2.647, 5.807], [10.62, 13.416, 12.93], [14.071, 9.275, 5.875], [7.587, 9.497, 1.779], [9.608, 8.945, 13.137], [3.846, 4.341, 1.342], [5.83, 0.755, 9.797], [2.843, 10.377, 10.306], [10.272, 11.113, 12.502], [10.375, 5.872, 13.203], [5.491, 10.325, 2.468]], "Te": [[12.287, 5.818, 5.303], [0.746, 7.571, 13.798], [10.834, 3.884, 2.807], [4.713, 13.541, 11.606], [2.211, 8.166, 5.804], [1.869, 11.47, 1.97], [5.472, 10.735, 4.967], [11.029, 7.707, 0.791], [12.105, 4.085, 12.837], [4.61, 1.95, 1.482], [4.969, 5.971, 2.911], [12.928, 4.787, 8.999], [4.631, 2.955, 10.098], [5.375, 13.738, 7.504], [7.846, 0.691, 3.959], [4.732, 6.026, 7.273], [1.311, 12.215, 9.458], [2.923, 10.925, 12.787], [13.989, 1.112, 3.912], [1.262, 4.066, 1.436], [10.282, 7.433, 11.194], [2.21, 7.876, 10.107], [9.315, 11.361, 1.725], [4.284, 5.108, 13.082], [8.296, 4.946, 5.888], [1.748, 1.594, 12.202], [7.084, 8.618, 13.56], [4.988, 10.277, 8.943], [5.39, 12.556, 1.296], [12.595, 10.482, 11.657], [8.273, 0.371, 13.191], [11.036, 12.447, 5.509], [11.124, 1.922, 6.866], [8.789, 9.136, 7.03], [2.168, 4.316, 4.859], [8.706, 3.493, 9.786], [8.111, 4.768, 13.663], [0.632, 11.698, 5.895], [12.061, 0.113, 0.762], [1.739, 1.446, 7.633], [6.385, 6.824, 10.669], [8.994, 11.358, 10.286], [12.803, 8.854, 8.04], [12.827, 8.933, 3.713]]}}, "structure_relaxed_by_dft": {"cubic_cell_side_angstrom": 14.103, "positions_angstrom": {"Sb": [[6.816, 7.849, 5.273], [12.037, 0.271, 10.71], [3.294, 8.973, 2.459], [12.064, 11.786, 9.368], [8.556, 0.542, 9.487], [11.162, 1.05, 3.998], [8.144, 12.816, 3.55], [1.664, 6.291, 7.292], [7.809, 0.854, 6.588], [8.262, 4.969, 2.613], [9.042, 6.469, 8.431], [3.421, 8.212, 13.747], [10.258, 2.434, 0.509], [1.546, 1.257, 0.967], [7.051, 12.063, 13.062], [8.928, 7.754, 3.312], [3.742, 2.111, 6.256], [1.245, 4.909, 12.791], [13.673, 11.684, 3.334], [0.237, 13.249, 12.08]], "Si": [[12.51, 3.786, 6.622], [11.654, 6.595, 7.747], [4.703, 7.589, 9.583], [7.419, 3.276, 7.493], [5.143, 3.582, 7.962], [0.383, 2.791, 5.911], [10.649, 13.435, 12.734], [0.065, 9.51, 6.048], [7.621, 9.294, 1.714], [9.549, 8.968, 12.951], [3.673, 4.278, 1.502], [5.923, 0.541, 9.786], [2.79, 10.221, 10.563], [10.291, 11.11, 12.215], [10.514, 5.838, 13.074], [5.603, 10.218, 2.478]], "Te": [[12.08, 5.931, 5.34], [0.716, 7.465, 14.033], [11.103, 4.193, 2.591], [4.872, 13.228, 11.572], [2.469, 8.737, 6.184], [2.221, 11.697, 2.368], [6.043, 10.644, 4.927], [11.075, 7.792, 0.52], [12.183, 4.069, 12.716], [4.14, 1.851, 2.038], [4.833, 5.885, 2.972], [12.811, 4.65, 8.97], [4.803, 2.742, 10.294], [5.192, 13.902, 7.405], [8.29, 1.416, 2.618], [4.538, 6.05, 7.404], [1.338, 12.103, 9.565], [2.702, 10.822, 12.989], [0.125, 1.119, 4.056], [0.994, 4.089, 1.395], [10.394, 7.42, 11.053], [2.251, 7.692, 10.324], [9.337, 11.202, 1.528], [4.167, 4.85, 13.23], [8.349, 5.001, 5.901], [1.76, 1.59, 12.24], [7.087, 8.51, 13.446], [5.07, 10.102, 9.389], [5.505, 12.501, 1.309], [12.694, 10.383, 11.766], [8.367, 0.51, 12.786], [10.521, 12.55, 5.083], [11.018, 1.765, 6.738], [8.439, 8.979, 7.295], [1.971, 4.535, 4.975], [8.733, 3.388, 9.664], [8.264, 4.773, 13.738], [0.197, 12.02, 6.065], [12.012, 14.062, 0.68], [1.527, 1.864, 7.982], [6.431, 6.404, 10.753], [9.236, 11.157, 9.916], [12.997, 8.706, 8.171], [13.151, 8.937, 3.838]]}}, "run_times": ["a learned potential's quench at 0.5 K/ps in LAMMPS, 4 melts to a run, 4 runs (400 atoms): 4,942 to 5,153 s each on 4 vCPUs (AMD EPYC).", "a learned potential's quench of 6 small cells in LAMMPS (80 atoms): 178 s on 4 vCPUs (AMD EPYC).", "r²SCAN-D3 relaxation, 6 runs (80 atoms): 146 to 1,017 s each on 16 vCPUs (Intel Xeon).", "r²SCAN-D3 single point, 6 runs (80 atoms): 12 to 20 s each on 16 vCPUs (Intel Xeon).", "HSE06 single point, 6 runs (80 atoms): 39 to 72 s each on 16 vCPUs (Intel Xeon)."]}